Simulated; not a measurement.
{"formula": "NaLiCuBr3", "space_group": "P2_1/m", "property": "refractive index and optical absorption", "method": {"name": "r²SCAN by independent particles, moved to HSE06's gap, without excitons, local fields, phonons or spin–orbit coupling", "program": "dft", "known_error": "In our tests on 54 crystals with direct gaps over 1.2 eV, it missed the refractive index measured below the gap by 3% on average, while Abbe numbers were about a quarter too high, and absorption near the edge was often only half the measured."}, "notes": ["The onsets share the error of HSE06's gap. In our tests on 80 compounds of Cu or Ag, HSE06 missed the measured gap by 0.35 eV on average, and was usually too narrow.", "The remaining notes are on the crystal's structure and ground state.", "r²SCAN binds monovalent Cu in halides too weakly against divalent Cu and the metal, by 0.3 to 0.5 eV for each Cu atom in our tests against measurement. So it makes the real CuCl, CuBr and CuI unstable, and halides with less Cu too stable.", "r²SCAN puts Cu's and Ag's filled d levels too high, so such a compound's gap is typically 1 to 2 eV too narrow, and can close."], "structure": {"cell": {"a": 8.049, "b": 3.922, "c": 9.27, "beta": 102.83}, "sites": [["Na", "2e", 0.186, 0.25, 0.21], ["Li", "2e", 0.6485, 0.25, 0.1326], ["Cu", "2e", 0.0727, 0.25, 0.576], ["Br", "2e", 0.0987, 0.25, 0.8476], ["Br", "2e", 0.5688, 0.25, 0.8428], ["Br", "2e", 0.7585, 0.25, 0.479]], "relaxed_in": "r²SCAN", "starting_structure": "a calculated one from the Alexandria database"}, "values": {"refractive_index_at_long_wavelengths": 1.81, "electronic_permittivity": 3.28, "refractive_index_at_589_nm": 1.85, "refractive_index_at_589_nm_by_polarisation": {"along c": 1.83, "perpendicular to the bc plane": 1.85, "along b": 1.86}, "birefringence_at_long_wavelengths": 0.025, "birefringence_at_589_nm": 0.031, "abbe_number": 30, "onset_of_direct_absorption_at_1_per_μm_eV": 3.68, "onset_above_band_gap_eV": 0.33, "onset_of_direct_absorption_at_10_per_μm_eV": 5.63, "direct_absorption_at_589_nm_per_μm": 0, "efficiency_of_an_ideal_solar_cell_0.5_μm_thick_by_direct_absorption_percent": 1.1}, "ground_state": {"method": "r²SCAN", "program": "dft", "energy_above_hull_meV_per_atom": 39, "magnetic_order": "none"}, "notes_on_the_results": {"notes": ["Every transition is moved up by 1.15 eV, which makes the least direct gap 3.35 eV, as in HSE06. That is also its band gap.", "The transition across r²SCAN's least direct gap, at Γ, is weak: its Kane energy 2|p|²/m is 0.31 eV, as a mean over polarisations. The first transition at that point whose mean Kane energy is 1 eV or more lies 2.15 eV higher.", "Direct absorption that is under 1 per μm, but can still matter in a thick piece, begins at the least direct gap of 3.35 eV.", "Some polarisation reaches 1 per μm at 3.39 eV, and at 4.10 eV all of them do, a spread of 0.71 eV. The first polarisation lies along b and the last along c, 90° apart.", "Up to 10 eV, the mean ε₂, smoothed by 0.1 eV, has peaks of 1.8 at 6.5 eV and 5.4 at 9.2 eV."]}, "run_times": {"this_property": ["HSE06 single point with band energies (12 atoms, 48 k-points, bands at 4 k-points): 21 s on 16 vCPUs (Intel Xeon).", "r²SCAN single point with independent-particle optics (12 atoms, 60 k-points, 30-point k-mesh for the optics, 105 bands, k·p interpolation between the k-points): 78 s on 4 vCPUs (Intel Xeon).", "r²SCAN single point with independent-particle optics (12 atoms, 60 k-points, 1 k-point for the optics, 21 empty bands): 23 s on 4 vCPUs (Intel Xeon).", "Together these used 12 vCPU-minutes."]}}